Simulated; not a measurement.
{"material": "amorphous Al₆₁P₂₅Si₁₄ oxide", "family": "silicate glasses and oxynitrides", "design": {"base": "Al", "second": "Si", "second_percent": 14, "third": "P", "third_percent": 25, "fourth": null, "fourth_percent": 0, "nitrogen": 0}, "nominal_atomic_percent": {"Al": 21.63, "O": 64.54, "P": 8.87, "Si": 4.96}, "method": "One cell of this glass, which learned potentials quenched from the melt and DFT then relaxed. One cell's values scatter about the glass's. Springs kept the hot anions from pairing. So fast a quench leaves more disorder than a real glass has, and the composition may really crystallise or unmix. VASP then calculated the cells in r²SCAN+rVV10 at one k-point, without spin. A cell counts as relaxed if no force is over 0.15 eV/Å. A learned potential proposes how the ions follow a strain or a field, and directions in which it slides are pinned. That can leave one cell's modulus a fifth too high. The moduli are Voigt's averages, an upper bound. Neighbours are counted within 1.32 times the cation's usual distance to its three nearest anions, and their means are over the cations. The mean bond length averages each kind of bond's median. The formation energy is from the elements' crystals and molecules, whose runs had their own cutoff and k-meshes, with no correction. The electrons' responses are plain r²SCAN's. The spectrum is of independent electrons on a finer mesh, with the empty bands raised by HSE06's shift. Tauc's line is fitted where α is 30,000 to 200,000 per cm, and no gap is given where it ends well below the cells' lowest transitions. The index is at 633 nm, from ε∞ in a finite field, with that spectrum's dispersion.", "check_against_measurements": {"summary": "Against measurements on dense films and bulk glasses of oxides and oxynitrides, this method's mean error, and its root-mean-square error in a change, were: density 1% low and 5% (45 cases); Young's modulus 18% low and 21% (29 cases); index 1% high and 3% (34 cases); dielectric constant κ 3% low and 37% (76 cases); Tauc gap 13% low and 23% (31 cases, and 1 with no value). Over amorphous materials of all sorts, they were 1% high and 2% for 50 bond lengths, and 1% high and 13% for 53 coordination numbers. No formation energy or thermal conductivity was compared.", "properties": {"density": {"bar": "met", "least_change_taken_as_resolved": "12%"}, "Young's modulus": {"bar": "missed, with an error in a change of 21% (23% among films), against a bar of 11% and 64% for predicting no change", "least_change_taken_as_resolved": "26%"}, "refractive index": {"bar": "missed, with an error in a change of 4.1% among films, against a bar of 3.5% and 19% for predicting no change", "least_change_taken_as_resolved": "7%"}, "dielectric constant κ": {"bar": "missed, with an error in a change of 37% (45% among films), against a bar of 15% and 90% for predicting no change", "least_change_taken_as_resolved": "45%"}, "Tauc gap": {"bar": "missed, with an error in a change of 23%, against a bar of 9% and 39% for predicting no change", "least_change_taken_as_resolved": "26%"}, "mean bond length": {"bar": "missed, with an error in a change of 2.7% among films, against a bar of 2% and 22% for predicting no change", "least_change_taken_as_resolved": "4%"}, "mean coordination number": {"bar": "missed, with an error in a change of 13% (15% among films), against a bar of 10% and 69% for predicting no change", "least_change_taken_as_resolved": "17%"}}}, "atoms_in_the_cell": {"Al": 21, "O": 64, "P": 9, "Si": 5}, "density_g_per_cm3": 2.508, "youngs_modulus_gpa": 70.611, "mean_coordination": 4.143, "mean_bond_length_angstrom": 1.694, "formation_energy_ev_per_atom": -2.927, "static_dielectric_constant": 4.882, "refractive_index": 1.521, "tauc_gap_ev": 6.527, "bulk_modulus_gpa": 43.699, "shear_modulus_gpa": 28.687, "electronic_dielectric_constant": 2.288, "hse06_gap_between_levels_at_gamma_ev": 6.211, "failures": [], "structure_from_the_learned_potential": {"cubic_cell_side_angstrom": 10.984, "positions_angstrom": {"Al": [[4.333, 4.172, 0.487], [0.111, 6.499, 5.923], [3.228, 8.921, 9.508], [5.222, 10.2, 5.025], [9.177, 6.749, 0.378], [8.029, 7.142, 2.89], [3.162, 10.94, 0.668], [1.102, 5.844, 0.47], [10.654, 0.508, 5.956], [1.71, 0.617, 9.25], [5.975, 4.065, 5.944], [10.306, 2.402, 4.076], [9.096, 3.544, 9.928], [1.123, 8.493, 1.03], [4.377, 0.597, 9.313], [9.527, 9.657, 2.009], [4.262, 4.363, 3.568], [1.047, 0.211, 2.753], [6.39, 10.381, 0.354], [8.922, 4.334, 1.763], [3.447, 6.238, 1.795]], "O": [[2.848, 2.481, 5.878], [9.609, 3.611, 8.288], [2.374, 9.369, 0.067], [0.334, 0.791, 4.292], [5.716, 10.8, 8.335], [9.591, 4.777, 0.113], [0.581, 8.207, 8.694], [4.733, 10.647, 10.843], [9.361, 3.98, 3.541], [4.866, 2.233, 8.813], [10.244, 2.333, 5.973], [0.423, 4.993, 1.995], [7.396, 9.48, 10.339], [0.634, 6.035, 4.31], [3.326, 3.967, 8.0], [0.328, 9.614, 2.182], [4.011, 2.62, 3.707], [4.971, 5.0, 4.944], [2.968, 10.469, 8.669], [5.187, 9.239, 6.474], [4.596, 9.163, 3.775], [6.773, 10.975, 4.658], [1.982, 7.11, 1.58], [6.143, 9.592, 1.886], [0.825, 3.49, 3.928], [4.778, 5.0, 2.009], [0.322, 10.423, 7.156], [8.836, 8.135, 1.67], [1.546, 1.834, 8.059], [9.829, 2.133, 10.68], [6.449, 7.617, 3.355], [2.671, 0.158, 2.276], [10.904, 7.295, 0.402], [8.149, 5.871, 1.707], [0.165, 1.362, 1.649], [9.01, 10.881, 5.791], [2.634, 5.129, 3.264], [8.739, 1.456, 3.864], [3.999, 0.469, 5.056], [2.737, 7.268, 9.166], [8.732, 9.973, 3.51], [9.38, 10.863, 0.76], [2.894, 1.233, 10.428], [8.718, 6.451, 4.329], [10.385, 8.016, 6.343], [7.618, 4.163, 5.496], [9.343, 9.365, 8.519], [7.376, 3.153, 10.176], [0.868, 5.747, 9.582], [4.507, 7.679, 1.759], [4.832, 4.569, 9.86], [7.053, 8.596, 7.92], [7.031, 1.003, 0.486], [4.836, 8.545, 8.914], [2.774, 5.033, 0.532], [7.712, 3.077, 1.635], [8.487, 7.172, 9.817], [5.808, 4.292, 7.664], [0.362, 0.228, 10.31], [1.36, 6.429, 7.181], [9.944, 5.013, 6.031], [5.357, 2.756, 0.714], [0.985, 3.992, 6.938], [5.372, 2.39, 5.806]], "P": [[1.088, 4.894, 3.383], [6.857, 2.502, 0.496], [5.685, 9.323, 7.915], [8.278, 0.112, 4.455], [10.421, 0.913, 0.343], [5.411, 8.504, 2.67], [4.1, 1.972, 5.092], [4.768, 3.736, 8.605], [1.374, 6.841, 8.651]], "Si": [[8.093, 8.606, 9.227], [2.215, 3.032, 7.273], [10.399, 3.659, 6.938], [8.776, 4.939, 4.787], [10.599, 9.016, 7.592]]}}, "structure_relaxed_by_dft": {"cubic_cell_side_angstrom": 10.999, "positions_angstrom": {"Al": [[4.327, 4.168, 0.486], [0.1, 6.498, 5.928], [3.221, 8.938, 9.508], [5.247, 10.223, 5.035], [9.194, 6.748, 0.385], [8.055, 7.155, 2.897], [3.175, 10.954, 0.671], [1.113, 5.855, 0.469], [10.668, 0.506, 5.959], [1.723, 0.634, 9.277], [5.977, 4.086, 5.954], [10.319, 2.405, 4.078], [9.11, 3.543, 9.945], [1.127, 8.503, 1.026], [4.393, 0.605, 9.331], [9.544, 9.665, 2.005], [4.26, 4.366, 3.572], [1.051, 0.215, 2.758], [6.402, 10.394, 0.362], [8.91, 4.336, 1.768], [3.452, 6.24, 1.803]], "O": [[2.843, 2.463, 5.88], [9.63, 3.609, 8.305], [2.376, 9.386, 0.058], [0.329, 0.791, 4.291], [5.727, 10.816, 8.355], [9.59, 4.777, 0.123], [0.565, 8.207, 8.704], [4.744, 10.662, 10.86], [9.373, 3.986, 3.539], [4.87, 2.237, 8.825], [10.257, 2.33, 5.976], [0.432, 5.015, 1.998], [7.409, 9.495, 10.361], [0.638, 6.023, 4.323], [3.343, 3.965, 7.985], [0.333, 9.628, 2.177], [4.015, 2.623, 3.716], [4.959, 5.006, 4.954], [2.974, 10.497, 8.687], [5.219, 9.267, 6.484], [4.622, 9.181, 3.787], [6.789, 10.995, 4.65], [2.002, 7.127, 1.561], [6.146, 9.589, 1.88], [0.822, 3.489, 3.919], [4.777, 4.991, 2.009], [0.314, 10.427, 7.155], [8.86, 8.138, 1.672], [1.552, 1.842, 8.08], [9.824, 2.135, 10.715], [6.48, 7.642, 3.368], [2.674, 0.163, 2.274], [10.921, 7.301, 0.406], [8.157, 5.881, 1.718], [0.164, 1.356, 1.648], [9.021, 10.901, 5.78], [2.633, 5.129, 3.263], [8.746, 1.469, 3.864], [4.026, 0.475, 5.065], [2.731, 7.291, 9.149], [8.742, 10.007, 3.494], [9.404, 10.868, 0.754], [2.91, 1.241, 10.453], [8.742, 6.46, 4.333], [10.388, 8.016, 6.348], [7.617, 4.171, 5.487], [9.352, 9.378, 8.531], [7.387, 3.147, 10.198], [0.876, 5.762, 9.599], [4.524, 7.668, 1.806], [4.818, 4.563, 9.87], [7.056, 8.611, 7.95], [7.036, 1.004, 0.497], [4.829, 8.568, 8.914], [2.773, 5.027, 0.536], [7.693, 3.086, 1.648], [8.501, 7.18, 9.838], [5.817, 4.295, 7.679], [0.363, 0.254, 10.316], [1.343, 6.429, 7.192], [9.954, 5.006, 6.034], [5.359, 2.755, 0.702], [0.985, 3.992, 6.938], [5.366, 2.411, 5.825]], "P": [[1.088, 4.895, 3.386], [6.859, 2.501, 0.5], [5.695, 9.342, 7.931], [8.292, 0.122, 4.447], [10.432, 0.917, 0.342], [5.431, 8.512, 2.687], [4.106, 1.977, 5.101], [4.773, 3.738, 8.61], [1.366, 6.85, 8.656]], "Si": [[8.107, 8.617, 9.249], [2.216, 3.031, 7.275], [10.411, 3.653, 6.946], [8.785, 4.944, 4.789], [10.604, 9.022, 7.595]]}}, "run_times": ["melt and quench on the learned potential PET-MAD-S 1.6 (with VASP's single points, to correct its pressure), 6 runs (99 to 104 atoms): 5,764 to 6,288 s each on 4 vCPUs (AMD EPYC).", "r²SCAN+rVV10 relaxation in VASP, 6 runs (99 to 104 atoms): 191 to 401 s each on 16 vCPUs (AMD EPYC, Intel Xeon).", "r²SCAN response to a field in VASP, 4 runs (99 to 104 atoms): 977 to 1,366 s each on 16 vCPUs (AMD EPYC).", "r²SCAN+rVV10 force constants in VASP, 4 runs (99 to 104 atoms): 395 to 667 s each on 16 vCPUs (AMD EPYC, Intel Xeon).", "r²SCAN+rVV10 elastic constants in VASP, 6 runs (99 to 104 atoms): 562 to 1,128 s each on 16 vCPUs (AMD EPYC, Intel Xeon).", "HSE06 levels in VASP, 4 runs (99 to 104 atoms): 111 to 160 s each on 16 vCPUs (AMD EPYC, Intel Xeon).", "r²SCAN optical spectrum in VASP, 4 runs (99 to 104 atoms): 382 to 543 s each on 16 vCPUs (AMD EPYC, Intel Xeon)."]}